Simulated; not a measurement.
{"formula": "NaBaClF2", "space_group": "P4mm", "property": "band gap", "method": {"name": "HSE06, without phonons or spin–orbit coupling, but for the values that name the coupling", "program": "dft"}, "structure": {"cell": {"a": 4.293, "c": 6.239}, "sites": [["Na", "1a", 0, 0, 0], ["Ba", "1b", 0.5, 0.5, 0.345], ["Cl", "1a", 0, 0, 0.5613], ["F", "2c", 0.5, 0, 0.1206]], "relaxed_in": "r²SCAN", "starting_structure": "a calculated one from the Alexandria database"}, "values": {"band_gap_eV": 7.01, "gap_type": "direct", "valence_top_at": "Γ", "conduction_bottom_at": "Γ", "least_direct_gap_eV": 7.01, "band_gap_with_spin_orbit_eV": 6.94}, "ground_state": {"method": "r²SCAN", "program": "dft", "energy_above_hull_meV_per_atom": 72, "band_gap_eV": 6.26, "magnetic_order": "none"}, "notes_on_the_results": {"notes": ["The valence bands are as high at Z, to within 0.01 eV.", "The gap with spin–orbit coupling is HSE06's, less the 0.07 eV that the coupling takes from the gap in r²SCAN on this structure."], "on_the_method": {"known_error": "In our tests on 19 halides to which it gave over 6 eV, HSE06 was 2 eV narrower than the measured gap on average."}}, "run_times": {"this_property": ["HSE06 single point with band energies (5 atoms, 75 k-points, bands at 5 k-points): 12 s on 16 vCPUs (Intel Xeon).", "r²SCAN+SOC single point with band energies (5 atoms, 72 k-points, with a search for the band edges over many further k-points): 16 s on 16 vCPUs (Intel Xeon).", "Together these used 7.5 vCPU-minutes.", "Of these, the runs added for a study of the band edges with spin–orbit coupling (methods run: r²SCAN+SOC) used 4.3 vCPU-minutes.", "A calculation may also rest on runs that weren't added for it."]}}